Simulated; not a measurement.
{"step": "CCH2CCHCHCC* → CCHCHCC* + CH2C*", "face": "Ir(100)", "about": "Part of a network of reactions for the thermal atomic layer deposition of Ir on itself. The slab was cut from the crystal at rev-vdW-DF2's lattice (a = 3.859 Å), and is 7.7 Å thick, with its lowest 60% of atoms held. In rev-vdW-DF2 its surface energy is 22% above that of the lowest face that was tried, (111). In rev-vdW-DF2's tests of this slab with Cl, CO and an adatom, a finer k-mesh than the energies' moved an energy of adsorption by up to 0.009 eV (0.5%), a wider cell (where the site was the same) by 0.02 eV (0.9%), and more held layers by 0.06 eV (3.3%), where the percentages are of those energies' mean size. This face is as it was cut. A real clean Ir(100) takes on a denser, nearly hexagonal top layer, which many adsorbates undo, and which wasn't calculated.", "method": "Plane-wave PAW DFT in our DFT code. rev-vdW-DF2 made the structures and vibrations, from starts that learned potentials proposed, and r²SCAN+rVV10, optB88-vdW and RPBE are single points on those structures. optB88-vdW is close kin to rev-vdW-DF2, so their agreement shows little, and RPBE has no dispersion, so it binds large fragments too weakly. A star marks what is adsorbed. Each fragment is alone in its cell on a clean face, where a film that grows is crowded and rough. Energies are electronic, with no zero-point energy unless they say so. The slab is Ir80, with its lowest 48 atoms held, in a cell of 1.19 nm² by 25 Å, with a dipole correction. Its k-mesh is 2×2 shifted for structures and 3×3 shifted for energies, which are extrapolated from a Gaussian smearing of 0.2 eV. Each energy had a search for lower electronic states. rev-vdW-DF2's also tested for a magnet, and the other methods have spin only where it found one. Wavenumbers are with the slab held still, so by the reduced mass the stretch of a bond to one of its atoms is too low, by up to about half where that atom is much the lighter. Reactants and products are each at their lowest found, and apart, from runs that aren't among those timed here. Atoms count as bonded within 1.22 times the sum of their covalent radii plus 0.1 Å, and hollows of different stacking aren't told apart.", "search": "The learned potential PET-MAD began 18 scans and 40 guesses with the bonds half made, and refined the lowest, which it also tried at 24 other places. Another learned potential climbed from 32 copies of the lowest tops. DFT tried 3 of the lowest paths, and a lower one may exist. Moves between sites and conformers are taken to be faster than the step. One calculator jumped between all these structures, which is the likely cause of any warning on its trajectory's energy.", "known_errors": ["Against 15 barriers of small molecules on Ru, Rh, Ir and NiAl, derived from measurements (three are those of functionals that match molecular beams, one of them RPBE), the mean absolute error was 0.41 eV (46% of the mean size) in rev-vdW-DF2, 0.50 (55%) in r²SCAN+rVV10, 0.35 (39%) in optB88-vdW and 0.16 (18%) in RPBE. On average rev-vdW-DF2 put the 7 from the gas 0.56 eV (77%) too low, the 5 splittings on the surface 0.29 eV (31%) too low and the 3 recombinations 0.28 eV (22%) too high. In rev-vdW-DF2, 29 differences between them of over 0.2 eV (0.87 on average) were 58% off, and 86% had the right sign. So rev-vdW-DF2 missed our pass mark (0.2 eV and 25%, with differences under 50% off and 85% right in sign). RPBE met it. Trends between faces are barely tested. No measured case had a halogen, a precursor or a large ligand, or was on Mo or a silicide.", "A random 162 steps were searched again on PET-MAD alone, about three times as hard and from another seed. In rev-vdW-DF2 its top was over 0.1 eV lower (about 14% of a typical barrier) in 24, and that much higher in 11. Only 10 of the lower ones were converged saddles that lead to the products, and those were at most 0.5 eV lower.", "As a test of the program alone, VASP made r²SCAN+rVV10 single points on the same structures for 1099 steps of smaller fragments without spin. Its barriers differed from our DFT code's by a mean 0.004 eV (0.6% of their mean size), and by at most 0.03."], "outcome": "The top is a saddle that was converged on DFT's forces, with a negative curvature along its mode. DFT relaxations from its two sides gave the structures before and after it. Those could stop at 0.05 eV/Å, so either may be a shelf and no true minimum.", "top_above_the_reactants_eV": {"rev-vdW-DF2": 1.17, "r²SCAN+rVV10": 1.24, "optB88-vdW": 1.11, "RPBE": 1.1, "range": "0.14 eV, 12% of their mean size (0.13 eV without RPBE)"}, "reaction_energy_eV": {"rev-vdW-DF2": 0.28, "r²SCAN+rVV10": 0.21, "optB88-vdW": 0.33, "RPBE": 0.22, "range": "0.12 eV, 46% of their mean size (0.12 eV without RPBE)", "signs": "agree"}, "rates": {"about": "By transition-state theory, at kT/h over the highest in free energy of the top and the two sides, with no tunnelling, diffusion or count of equivalent paths. Where two fragments meet, a constant is per site, and is to be multiplied by both coverages. The adsorbate's atoms vibrate harmonically on a rigid slab, with imaginary modes and those under 50 cm⁻¹ raised to that, which understates the entropy of what is loosely bound.", "°C": [200, 300, 400], "forward": {"rev-vdW-DF2_zero_point_change_to_the_top_eV": -0.12, "rev-vdW-DF2_prefactor_over_the_top_at_300_°C_per_s": "2.6e+13", "log10_rate_constant_per_s": {"rev-vdW-DF2": [2.2, 4.2, 5.7], "r²SCAN+rVV10": [1.4, 3.6, 5.2], "optB88-vdW": [2.7, 4.7, 6.1], "RPBE": [2.9, 4.9, 6.2], "range": [1.5, 1.3, 1.0], "range_without_RPBE": [1.3, 1.1, 0.9]}}, "backward": {"rev-vdW-DF2_zero_point_change_to_the_top_eV": -0.02, "rev-vdW-DF2_prefactor_over_the_top_at_300_°C_per_s": "5.5e+12", "log10_rate_constant_per_s": {"rev-vdW-DF2": [3.5, 5.1, 6.3], "r²SCAN+rVV10": [2.0, 3.9, 5.2], "optB88-vdW": [4.5, 6.0, 7.0], "RPBE": [3.6, 5.2, 6.4], "range": [2.5, 2.1, 1.8], "range_without_RPBE": [2.5, 2.1, 1.8]}}}, "in_rev-vdW-DF2": {"apart": {"CCH2CCHCHCC*": "C to 2 Ir (×4); C to 1 Ir (×2)", "CH2C*": "C to 4 Ir; C to 1 Ir", "CCHCHCC*": "C to 2 Ir (×3); C to 1 Ir (×2)"}, "along_the_path": {"before": {"eV_against_the_top_on_the_structures_mesh": -1.16, "parting_C7–C8_Å": 1.54, "bonded": "C to 2 Ir (×4); C to 1 Ir (×2)"}, "top": {"eV_against_the_top_on_the_structures_mesh": 0.0, "parting_C7–C8_Å": 2.54, "bonded": "C to 2 Ir (×4); C to 1 Ir (×2)"}, "after": {"eV_against_the_top_on_the_structures_mesh": -0.09, "parting_C7–C8_Å": 3.39, "bonded": "C to 2 Ir (×4); C to 1 Ir (×2)"}}, "at_the_top": {"bonds_to_the_slab_Å": {"C1–Ir(s)": [1.98, 2.0], "C2–Ir(s)": [2.03, 2.17], "C3–Ir(s)": [2.19], "C5–Ir(s)": [2.28], "C7–Ir(s)": [1.9, 2.06], "C11–Ir(s)": [1.99, 2.0]}, "own_bonds_Å": {"C1–C2": 1.43, "C2–C3": 1.44, "C3–C5": 1.47, "C5–C7": 1.41, "C8–C11": 1.35}, "bader_charge_e": -0.96, "bader_charges_e": {"C1": -0.29, "C2": -0.24, "C3": -0.05, "C5": -0.03, "C7": -0.29, "C8": -0.04, "C11": -0.3}, "work_function_eV": {"clean": 5.81, "with_it": 5.01}, "d_band_centre_of_the_bonded_atoms_when_clean_eV": -2.02, "largest_move_of_a_slab_atom_Å": 0.17, "wavenumbers_cm-1": "192i 188 196 269 312 355 363 408 425 430 451 460 473 497 510 583 692 789 820 869 929 960 1065 1199 1228 1320 1325 1374 1462 3010 3040 3067 3096", "structure_Å": "C1 0.00 0.00 1.20; C2 -0.06 1.40 1.50; C3 0.93 2.23 2.14; H4 1.61 1.76 2.86; C5 0.87 3.70 2.17; H6 1.46 4.18 2.96; C7 -0.09 4.44 1.46; C8 -0.03 6.61 2.80; H9 0.89 6.52 3.39; H10 -0.98 6.50 3.32; C11 0.02 7.05 1.52; Ir(s) -1.36 -0.91 0.09; Ir(s) 1.40 -0.91 0.09; Ir(s) -1.44 1.82 0.07; Ir(s) 1.53 1.81 0.07; Ir(s) 1.48 4.53 0.14; Ir(s) -1.42 4.53 0.11; Ir(s) -1.35 7.27 0.07; Ir(s) 1.38 7.28 0.09"}}, "run_times": ["a search for a fragment's poses with the learned potential PET-MAD (91 atoms): 577 s on 16 vCPUs (Intel Xeon).", "a search for a step's saddles with the learned potential PET-MAD (91 atoms): 1,461 s on 16 vCPUs (Intel Xeon).", "rev-vdW-DF2 search for a saddle and its ends in our DFT code, with the learned potential PET-MAD choosing the steps, 2 runs (91 atoms): 707 to 1,482 s each on 16 vCPUs (AMD EPYC, Intel Xeon).", "rev-vdW-DF2 relaxation of a slab in our DFT code (80 atoms): 58 s on 16 vCPUs (Intel Xeon).", "rev-vdW-DF2 single point on a slab in our DFT code, with a search for lower electronic states, 3 runs (80 to 91 atoms): 29 to 1,848 s each on 16 vCPUs (AMD EPYC, Intel Xeon).", "r²SCAN+rVV10 single point on a slab in our DFT code, with a search for lower electronic states, 2 runs (80 to 91 atoms): 193 to 491 s each on 16 vCPUs (AMD EPYC, Intel Xeon).", "optB88-vdW single point on a slab in our DFT code, with a search for lower electronic states, 2 runs (80 to 91 atoms): 49 to 97 s each on 16 vCPUs (AMD EPYC, Intel Xeon).", "RPBE single point on a slab in our DFT code, with a search for lower electronic states, 2 runs (80 to 91 atoms): 56 to 77 s each on 16 vCPUs (AMD EPYC).", "searches for saddles and their ends with a learned potential, and not DFT (91 atoms): 18 s on one shared H100.", "rev-vdW-DF2 force constants of an adsorbate by finite differences in our DFT code, 2 runs (91 atoms): 583 to 1,601 s each on 16 vCPUs (AMD EPYC, Intel Xeon)."]}